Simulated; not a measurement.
{"formula": "Sr2Pt3AuAl4", "space_group": "P-4m2", "property": "Mössbauer parameters", "of": {"nucleus": "197Au"}, "method": {"name": "r²SCAN", "program": "dft", "known_error": "Those of linear gold(I) were 11 to 38% too small, and those of square-planar gold(III) up to 1.9 mm/s off, most of all where the measured one is near zero."}, "notes": ["Spin–orbit coupling is left out, which can move the gradients at and beside Pt and Au. In our tests it moved some heavy elements' by next to nothing, and Bi's in Bi₂Se₃ by over half.", "The line was fitted to shifts from −1.47 to +2.45 mm/s, so one outside that range may be further off."], "values": {"sites": {"Au": {"isomer_shift_mm_per_s": null, "quadrupole_splitting_mm_per_s": 1.99, "Vzz_1e21_V_per_m2": 18.8, "asymmetry": 0, "Vzz_axis": "along c"}}}, "structure": {"cell": {"a": 4.462, "c": 10.115}, "sites": [["Sr", "2g", 0, 0.5, 0.2469], ["Pt", "1a", 0, 0, 0], ["Pt", "2g", 0, 0.5, 0.6257], ["Au", "1b", 0.5, 0.5, 0], ["Al", "1c", 0.5, 0.5, 0.5], ["Al", "1d", 0, 0, 0.5], ["Al", "2g", 0, 0.5, 0.8754]], "relaxed_in": "r²SCAN", "starting_structure": "a calculated one from the Alexandria database"}, "ground_state": {"method": "r²SCAN", "program": "dft", "energy_above_hull_meV_per_atom": 45, "magnetic_order": "none"}, "notes_on_the_results": {"notes": ["The parameters are for atoms at rest. Velocities are for the γ ray of 77.3 keV. The splitting has the sign of eQVzz, for the ground level's tabulated quadrupole moment Q of +547 mb (Stone, IAEA, INDC(NDS)-0833, 2021).", "At Au the isomer shift comes out as +4.90 mm/s.", "By Löwdin's projections in the DFT code, Au's d orbitals hold 9.59 electrons, and dxy + dx²−y² − (dxz + dyz)/2 − dz² is −0.01, with z along the axis of Vzz. These counts move charge from anions to cations, so they compare only between sites with like neighbours, and to about 0.03 electron. A positive imbalance makes Vzz more positive, but uneven p orbitals, which aren't counted, often outweigh it.", "The isomer shift is against a source in Pt, from the density at the nucleus by a straight line that is fitted to the measured shifts of 12 sites. It misses those by nearly a fifth of their range, so the shift isn't given as a value."]}, "run_times": {"this_property": ["r²SCAN single point with electric field gradients (10 atoms, 1,960 k-points): 3.4 min on 4 vCPUs (Intel Xeon).", "r²SCAN single point with electric field gradients on a coarser k-mesh as a check (10 atoms, 968 k-points): 59 s on 4 vCPUs (Intel Xeon).", "r²SCAN single point (10 atoms, 432 k-points): 30 s on 4 vCPUs (AMD EPYC).", "Together these used 20 vCPU-minutes."]}}